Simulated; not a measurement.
{"formula": "Ba2BiCuO6", "space_group": "I4/mmm", "property": "magnetic ground state among collinear orders", "method": {"name": "r²SCAN", "program": "dft", "known_error": "On oxides and halides that come out as metals without a U in our tests, it told rightly whether a magnet has a net moment or is an antiferromagnet in 25 of 44, and gave moments to 32 of 38 that have no magnetic order. Its competing phases and elements may have used any of our builds. Put on one zero, their energies agreed within 0.13 meV per atom in nine of ten, but about one magnetic run in fifty ended in another state."}, "notes": ["The values leave out spin–orbit coupling."], "caution": "Some of these results are doubtful; see the notes after them.", "structure": {"cell": {"a": 5.698, "c": 8.749}, "sites": [["Ba", "4d", 0, 0.5, 0.25], ["Bi", "2a", 0, 0, 0], ["Cu", "2b", 0, 0, 0.5], ["O", "4e", 0, 0, 0.2316], ["O", "8h", 0.2666, 0.2666, 0]], "relaxed_in": "r²SCAN", "starting_structure": "a calculated one from the Alexandria database"}, "values": {"magnetic_order": "none", "kind_of_order_is_decided_in_this_method": true, "net_moment_μB_per_formula_unit": 0.0}, "ground_state": {"method": "r²SCAN", "program": "dft", "energy_above_hull_meV_per_atom": 44}, "notes_on_the_results": {"notes": ["The crystal's relaxation began in space group C2/m with 10 atoms in the primitive cell, and ended within 0.03 Å of the higher symmetry of space group I4/mmm.", "No lower state came from starting with parallel or opposed spins.", "The ground state's bands, in r²SCAN, touch or overlap only slightly, and that functional can close a real gap."]}}